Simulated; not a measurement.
{"formula": "SrTe", "space_group": "Fm-3m", "property": "relaxed structure and ground state", "method": {"name": "vdW-DF3-opt2", "program": "VASP 6.6.1", "in_general": "The crystal is relaxed with density functional theory in VASP, a plane-wave PAW code, using vdW-DF3-opt2, a nonlocal van der Waals functional, with spin. DFT starts from a learned potential's guess (PET-MAD or PET-OMat) where that lies near the starting structure, and from the starting structure too where the guess goes far. A few collinear magnetic orders are tried wherever a moment survives, and the relaxation keeps the starting symmetry unless such an order lowers it. All this is at 0 K, for perfectly ordered crystals, without zero-point energy, spin–orbit coupling or a Hubbard U. VASP gives the energies, forces and stresses, and our own optimiser moves the atoms and the cell, with the stress corrected for the finite cutoff.", "caveats": ["Spin–orbit coupling, which is left out, may narrow this gap. In our tests on 257 tellurides, pooled over methods from PBE and r²SCAN to hybrids and G₀W₀, it took 0.2 eV off the gap in the median, and up to 0.6."]}, "values": {"volume_Å3_per_atom": 36.59, "density_g_per_cm3": 4.88, "formation_energy_eV_per_atom": -1.792, "band_gap_eV": 1.64, "least_direct_gap_eV": 2.38, "magnetic_order": "none"}, "structure": {"cell": {"a": 6.64}, "sites": [["Sr", "4a", 0, 0, 0], ["Te", "4b", 0.5, 0.5, 0.5]], "relaxed_in": "vdW-DF3-opt2", "starting_structure": "a calculated one from the Materials Project", "before_relaxation": {"space_group": "Fm-3m", "cell": {"a": 6.712}, "sites": [["Sr", "4a", 0, 0, 0], ["Te", "4b", 0.5, 0.5, 0.5]]}}, "notes_on_the_results": {"notes": ["Relaxed SrTe: space group Fm-3m, 2 atoms in the primitive cell, 36.59 Å³ per atom, 4.88 g/cm³", "Neighbours: Sr has 6 Te at 3.32 Å [SrTe₆ octahedron]. Te has 6 Sr at 3.32 Å.", "Formation energy: −1.792 eV per atom, from fcc Sr (space group Fm-3m) and trigonal Te (space group P3_121).", "Magnetism: no moments survive from a start with parallel spins.", "Band gap (vdW-DF3-opt2): 1.64 eV, indirect, from Γ to X. The least direct gap is 2.38 eV, at X. Spin–orbit coupling, which is left out, may narrow this gap. In our tests on 257 tellurides, pooled over methods from PBE and r²SCAN to hybrids and G₀W₀, it took 0.2 eV off the gap in the median, and up to 0.6."]}, "run_times": {"this_calculation": ["VASP, vdW-DF3-opt2 single point (2 atoms, 4×4×4 k-mesh, spin-polarised, light settings): 11 s on 16 vCPUs (Intel Xeon).", "The learned potential PET-OMat, finite-difference Hessian to precondition DFT's relaxation, 2 runs (2 atoms): 8 to 10 s each on 4 vCPUs (AMD EPYC).", "VASP, vdW-DF3-opt2 relaxation, 2 runs (2 atoms, 3 steps): 31 s (4×4×4 k-mesh) and 53 s (7×7×7 k-mesh) on 16 vCPUs.", "VASP, vdW-DF3-opt2 single point with band energies (2 atoms, 5×5×5 k-mesh, bands at 66 k-points): 30 s on 16 vCPUs (Intel Xeon).", "Together these used 35 vCPU-minutes."]}}